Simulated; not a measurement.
{"formula": "NaF", "space_group": "Fm-3m", "property": "the band gap in LAK, TASK, mTASK or HLE17, semilocal stand-ins for a hybrid", "method": {"name": "a meta-GGA made for gaps, starting from the crystal as relaxed in r²SCAN", "program": "VASP 6.6.1", "settings": {"functional": "mTASK"}, "run_in": "mTASK", "in_general": "Each meta-GGA is self-consistent on the ground state's structure and magnetic order, without spin–orbit coupling. In our tests against measured gaps, mean errors for s–p semiconductors and wide-gap insulators were: TASK +0.1 and −0.5 eV, mTASK +0.4 and +0.5, LAK −0.2 and −2.4, HLE17 −0.3 and −1.7, and r²SCAN −0.6 and −2.5. All were low for oxides with empty d shells, and TASK averaged −0.7 in oxides and fluorides. VASP gives the levels, and our own scripts find the band edges. Any check in GPAW calls Libxc through a wrapper of our own for LAK and HLE17, and makes some of its PAW files afresh."}, "structure": {"cell": {"a": 4.594}, "sites": [["Na", "4a", 0, 0, 0], ["F", "4b", 0.5, 0.5, 0.5]], "relaxed_in": "r²SCAN", "starting_structure": "a measured one from the Crystallography Open Database"}, "values": {"band_gap_in_mTASK_in_eV": 11.73, "excess_of_the_least_direct_gap_over_the_band_gap_in_mTASK_in_eV": 0}, "notes_on_the_results": {"notes": ["Band gap in mTASK, by VASP, on the structure that r²SCAN gave: 11.73 eV, direct, at Γ.", "Band gap in r²SCAN itself, by our DFT code in the ground state: 7.28 eV, direct, at Γ."]}, "run_times": {"this_calculation": ["VASP, mTASK ground state and band-edge search (2 atoms, 7×7×7 k-mesh): 34 s on 16 vCPUs (AMD EPYC)."]}}